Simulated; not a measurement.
{"formula": "LaY7O12", "space_group": "I2_12_12_1", "property": "Seebeck coefficient against doping and temperature", "of": {"carriers": "holes"}, "method": {"name": "Boltzmann equation at a constant relaxation time, on r²SCAN's bands with spin–orbit coupling", "program": "The DFT code and BoltzTraP2 26.3.1", "known_error": "In our only tests with gaps over 1 eV in r²SCAN, on three oxides and TiCoSb, whose gaps reach 2.2 eV, it fell short of all 14 measured coefficients, typically by a third."}, "notes": ["BoltzTraP2 interpolated the bands from 68 k-points that symmetry leaves distinct, and misses further points near the edges by about 2 meV.", "Each mass is that of one parabolic band with as many holes and the same conductivity or Seebeck coefficient.", "The values without an axis are for grains of all orientations side by side.", "While one sign of carrier conducts, the coefficient depends on how the relaxation time changes with energy, and not on its length. The second set of values has scattering in proportion to the density of states, which in doped crystals missed measurements by more, nearly always falling short, and sometimes had the wrong sign.", "The highest power factor is sought among the dopings of 10¹⁷ to 10²¹ per cm³ that give the coefficient the carriers' own sign, and leave the Fermi level within 0.5 eV of the gap.", "Doping only moves the Fermi level in the static crystal's bands, which is crude at 10²¹ per cm³. Phonon drag and polarons are left out, and whether the crystal can be so doped or so heated isn't calculated.", "The remaining notes are on the crystal's structure and ground state.", "The gap in r²SCAN is typically 20 to 30% too narrow, by our tests."], "structure": {"cell": {"a": 10.697, "b": 10.707, "c": 10.721}, "sites": [["La", "4c", 0, 0.25, 0.2214], ["Y", "4a", 0.2852, 0, 0.25], ["Y", "4a", 0.7786, 0, 0.25], ["Y", "4b", 0.25, 0.214, 0], ["Y", "4b", 0.25, 0.7178, 0], ["Y", "4c", 0, 0.25, 0.7172], ["Y", "8d", 0.0025, 0.4989, 0.9955], ["O", "8d", 0.0977, 0.141, 0.869], ["O", "8d", 0.104, 0.3658, 0.3765], ["O", "8d", 0.1289, 0.4001, 0.6432], ["O", "8d", 0.1335, 0.0897, 0.134], ["O", "8d", 0.1394, 0.1305, 0.5988], ["O", "8d", 0.146, 0.3711, 0.0971]], "relaxed_in": "r²SCAN", "starting_structure": "a guess, made by putting other elements into another crystal's structure, and relaxing or resizing it with learned potentials"}, "values": {"net_doping_per_cm3": [1e+18, 1e+19, 1e+20, 1e+21], "seebeck_coefficient_microvolt_per_K": {"300 K": [674, 476, 278, 82], "600 K": [728, 529, 331, 133], "900 K": [771, 573, 375, 180]}, "seebeck_coefficient_with_scattering_by_density_of_states_microvolt_per_K": {"300 K": [638, 440, 245, 71], "600 K": [704, 505, 307, 110], "900 K": [740, 542, 344, 145]}, "seebeck_coefficient_by_axis_microvolt_per_K": {"a": {"300 K": [669, 470, 272, 68], "600 K": [719, 520, 322, 124], "900 K": [767, 569, 371, 179]}, "b": {"300 K": [666, 468, 271, 78], "600 K": [719, 520, 322, 122], "900 K": [758, 559, 361, 165]}, "c": {"300 K": [699, 500, 302, 100], "600 K": [751, 553, 354, 157], "900 K": [793, 595, 397, 202]}}, "conductivity_over_relaxation_time_1e18_per_ohm_m_s": {"300 K": [0.0062, 0.062, 0.61, 4.8], "600 K": [0.0042, 0.042, 0.41, 3.4], "900 K": [0.003, 0.03, 0.29, 2.5]}, "conductivity_over_relaxation_time_by_axis_1e18_per_ohm_m_s": {"a": {"300 K": [0.0054, 0.054, 0.53, 3.9], "600 K": [0.0034, 0.034, 0.34, 2.6], "900 K": [0.0024, 0.024, 0.23, 2.0]}, "b": {"300 K": [0.0091, 0.09, 0.88, 6.6], "600 K": [0.0058, 0.058, 0.56, 4.5], "900 K": [0.0039, 0.039, 0.38, 3.2]}, "c": {"300 K": [0.0042, 0.042, 0.42, 3.9], "600 K": [0.0034, 0.034, 0.34, 3.1], "900 K": [0.0027, 0.027, 0.27, 2.5]}}, "fermi_level_below_the_valence_band_top_eV": {"300 K": [-0.15, -0.09, -0.03, 0.06], "600 K": [-0.35, -0.23, -0.11, 0.03], "900 K": [-0.57, -0.39, -0.21, -0.02]}, "conductivity_mass_in_electron_masses": {"300 K": [4.5, 4.5, 4.6, 5.8], "600 K": [6.7, 6.7, 6.8, 8.3], "900 K": [9.4, 9.5, 9.6, 11]}, "seebeck_mass_in_electron_masses": {"300 K": [4.1, 4.1, 4.0, 2.8], "600 K": [3.1, 3.1, 3.0, 2.6], "900 K": [2.9, 2.9, 2.8, 2.7]}, "highest_power_factor_over_relaxation_time_1e10_W_per_m_K2_s": {"300 K": 6.0, "600 K": 7.0, "900 K": 8.3}, "doping_at_that_power_factor_per_cm3": {"300 K": 3e+20, "600 K": 5e+20, "900 K": 9e+20}, "seebeck_coefficient_at_that_power_factor_microvolt_per_K": {"300 K": 181, "600 K": 195, "900 K": 190}, "gap_of_these_bands_eV": 4.29}, "ground_state": {"method": "r²SCAN", "program": "dft", "energy_above_hull_meV_per_atom": 13, "magnetic_order": "none"}, "notes_on_the_results": {"notes": ["The bands have a gap of 4.29 eV, against a gap of 4.31 eV without spin–orbit coupling. r²SCAN puts empty f bands too low and filled ones too high, so these results would be unreliable if the narrow f bands of La lay near a band edge, which this calculation doesn't tell.", "Within 0.3 eV of their top, the valence bands have maxima at the zone-boundary point k = (0, 0, 1) (one valley), at a point near k = (0.73, 0.1, 0) (2 valleys, in one spin–orbit branch, 0.14 eV lower), at a point near k = (0.67, 0, 0.08) (2 valleys, in one spin–orbit branch, 0.19 eV lower), at a point near k = (0.67, 0, 0) (one valley, in one spin–orbit branch, 0.20 eV lower) and further off at other points. Here k is in the reciprocal axes of the conventional cell. Valleys with a barrier of under 15 meV between them count as one. Where the coupling parts the spins, a valley that is named for a point may lie beside it."]}, "run_times": {"this_property": ["r²SCAN+SOC single point with band energies, 3 runs (40 atoms, 3×3×3 k-mesh): from 50 s (bands at 9 k-points) to 3.6 min (bands at 82 k-points) on 16 vCPUs (AMD EPYC), summing to 5.6 min.", "BoltzTraP2, band interpolation and Boltzmann transport (40 atoms, 70 bands, 68 irreducible k-points): 9 s on 4 vCPUs (Intel Xeon).", "BoltzTraP2, band interpolation and search for valleys (40 atoms, 70 bands, 68 irreducible k-points): 2 s on 4 vCPUs (Intel Xeon).", "Together these used 91 vCPU-minutes."]}}